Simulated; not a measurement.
{"formula": "Ag2CuF4", "space_group": "Cmmm", "property": "electric field gradients and quadrupole couplings", "method": {"name": "r²SCAN+U (U = 3 eV on Cu)", "program": "dft", "known_error": "In our tests on 74 crystals, none a known magnet or with a U, 83 quadrupole couplings lay typically 10% from the measured ones, but small ones can be far off, and in four salts with nearly degenerate d orbitals Fe's Mössbauer splittings were mostly 1.6 to 3 times too large."}, "notes": ["The gradients are for atoms at rest. Vzz is the tensor's principal value of largest size. A coupling is the size of eQVzz/h, for the isotope's tabulated quadrupole moment Q (Stone, IAEA, INDC(NDS)-0833, 2021). A site's number counts its element's sites in the structure's order.", "The gradients are those of the magnetic state, whose order, uneven filling of the orbitals or slight distortion can give a site a gradient or an asymmetry that the structure's symmetry forbids. Where it makes a site's atoms differ, the largest is given. An NQR line leaves out the hyperfine field of that order, which would split it.", "The remaining notes are on the crystal's structure and ground state.", "In our tests on five chlorides and bromides, the gap in r²SCAN with a U was up to 1.5 eV too narrow. We have tested no fluoride, whose gap may be several eV too narrow.", "r²SCAN+U can choose the wrong magnetic order, or give one to a crystal that really has none.", "Where Cu is beyond divalent, the gap and the moments can be false: r²SCAN with a U gave both to LaCuO₃, whose films are paramagnetic metals (Wang et al., arXiv:2504.07369, 2025)."], "caution": "The crystal's structure or ground state is in some doubt; see the notes after the results.", "values": {"sites": {"Ag": {"Vzz_1e21_V_per_m2": -7.01, "asymmetry": 0.55}, "Cu": {"Vzz_1e21_V_per_m2": 26.9, "asymmetry": 0.12, "Vzz_axis": "along b (towards a neighbouring F)", "isotope": "63Cu", "quadrupole_coupling_size_MHz": 143, "highest_NQR_line_MHz": 71.6}, "F1": {"Vzz_1e21_V_per_m2": -1.56, "asymmetry": 0.64}, "F2": {"Vzz_1e21_V_per_m2": 5.45, "asymmetry": 0.68}}}, "structure": {"cell": {"a": 7.724, "b": 9.223, "c": 3.148}, "sites": [["Ag", "4e", 0.25, 0.25, 0], ["Cu", "2c", 0.5, 0, 0.5], ["F", "4g", 0.3192, 0, 0], ["F", "4j", 0, 0.2954, 0.5]], "relaxed_in": "r²SCAN+U (U = 3 eV on Cu)", "starting_structure": "a calculated one from the Alexandria database"}, "ground_state": {"method": "r²SCAN+U", "program": "dft", "energy_above_hull_meV_per_atom": 54, "magnetic_order": "ferromagnetic", "kind_of_order_is_decided_in_this_method": false}, "notes_on_the_results": {"notes": ["By Löwdin's projections, Cu's d orbitals hold 9.16 electrons, and dxy + dx²−y² − (dxz + dyz)/2 − dz² is +0.80, with z along the axis of Vzz. These counts move charge from anions to cations, so they compare only between sites with like neighbours, and to about 0.03 electron. A positive imbalance makes Vzz more positive, but uneven p orbitals, which aren't counted, often outweigh it.", "The remaining notes are on the crystal's structure and ground state.", "The crystal lies 54 meV per atom above another structure of this formula, one from our own calculations in space group P2_1/c.", "The magnetic order is undecided, since the lowest states are too close to rank with confidence.", "The electrons with a U may settle in several states, and this is the lowest that a search found in this cell."]}, "run_times": {"this_property": ["r²SCAN+U single point with electric field gradients (7 atoms, 324 k-points, spin-polarised): 32 s on 4 vCPUs (AMD EPYC).", "r²SCAN+U single point (7 atoms, 324 k-points, spin-polarised): 40 s on 4 vCPUs (AMD EPYC).", "Together these used 4.8 vCPU-minutes."]}}